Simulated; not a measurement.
{"formula": "NaReO4", "space_group": "I4_1/a", "property": "Seebeck coefficient against doping and temperature", "of": {"carriers": "electrons"}, "method": {"name": "Boltzmann equation at a constant relaxation time, on r²SCAN's bands with spin–orbit coupling", "program": "The DFT code and BoltzTraP2 26.3.1", "known_error": "In our only tests with gaps over 1 eV in r²SCAN, on three oxides and TiCoSb, whose gaps reach 2.2 eV, it fell short of all 14 measured coefficients, typically by a third."}, "notes": ["BoltzTraP2 interpolated the bands from 46 k-points that symmetry leaves distinct, and misses further points near the edges by about 2 meV.", "Each mass is that of one parabolic band with as many electrons and the same conductivity or Seebeck coefficient.", "The values without an axis are for grains of all orientations side by side.", "While one sign of carrier conducts, the coefficient depends on how the relaxation time changes with energy, and not on its length. The second set of values has scattering in proportion to the density of states, which in doped crystals missed measurements by more, nearly always falling short, and sometimes had the wrong sign.", "Doping only moves the Fermi level in the static crystal's bands, which is crude at 10²¹ per cm³. Phonon drag and polarons are left out, and whether the crystal can be so doped or so heated isn't calculated.", "The remaining notes are on the crystal's structure and ground state.", "The gap in r²SCAN is typically 20 to 30% too narrow, by our tests."], "caution": "Some of these results are doubtful; see the notes after them.", "structure": {"origin_choice": 2, "cell": {"a": 5.345, "c": 11.575}, "sites": [["Na", "4a", 0, 0.25, 0.125], ["Re", "4b", 0, 0.25, 0.625], ["O", "16f", 0.1351, 0.0188, 0.7094]], "relaxed_in": "r²SCAN", "starting_structure": "a calculated one from the Materials Project"}, "values": {"net_doping_per_cm3": [1e+18, 1e+19, 1e+20, 1e+21], "seebeck_coefficient_microvolt_per_K": {"300 K": [-648, -450, -255, -86], "600 K": [-727, -529, -332, -144], "900 K": [-773, -575, -377, -184]}, "seebeck_coefficient_with_scattering_by_density_of_states_microvolt_per_K": {"300 K": [-600, -402, -211, -49], "600 K": [-677, -479, -282, -92], "900 K": [-722, -523, -325, -131]}, "seebeck_coefficient_by_axis_microvolt_per_K": {"a": {"300 K": [-643, -445, -251, -84], "600 K": [-726, -527, -330, -145], "900 K": [-775, -577, -379, -188]}, "c": {"300 K": [-669, -471, -275, -96], "600 K": [-734, -535, -337, -139], "900 K": [-766, -568, -369, -171]}}, "conductivity_over_relaxation_time_1e18_per_ohm_m_s": {"300 K": [0.0086, 0.086, 0.85, 7.7], "600 K": [0.0072, 0.072, 0.71, 6.2], "900 K": [0.0055, 0.055, 0.54, 4.8]}, "conductivity_over_relaxation_time_by_axis_1e18_per_ohm_m_s": {"a": {"300 K": [0.011, 0.11, 1.0, 9.0], "600 K": [0.0086, 0.086, 0.84, 7.3], "900 K": [0.0066, 0.066, 0.65, 5.8]}, "c": {"300 K": [0.0047, 0.047, 0.48, 5.3], "600 K": [0.0045, 0.045, 0.44, 4.1], "900 K": [0.0034, 0.034, 0.34, 3.0]}}, "fermi_level_above_the_conduction_band_bottom_eV": {"300 K": [-0.13, -0.07, -0.01, 0.1], "600 K": [-0.32, -0.2, -0.08, 0.07], "900 K": [-0.54, -0.36, -0.18, 0.02]}, "conductivity_mass_in_electron_masses": {"300 K": [3.3, 3.3, 3.3, 3.6], "600 K": [3.9, 3.9, 4.0, 4.5], "900 K": [5.1, 5.1, 5.2, 5.8]}, "seebeck_mass_in_electron_masses": {"300 K": [3.3, 3.3, 3.3, 3.0], "600 K": [3.1, 3.1, 3.0, 2.9], "900 K": [2.9, 2.9, 2.9, 2.8]}, "highest_power_factor_over_relaxation_time_1e10_W_per_m_K2_s": {"300 K": 7.2, "600 K": 13, "900 K": 16}, "doping_at_that_power_factor_per_cm3": {"300 K": 4e+20, "600 K": 7e+20, "900 K": 1e+21}, "seebeck_coefficient_at_that_power_factor_microvolt_per_K": {"300 K": -150, "600 K": -173, "900 K": -184}, "gap_of_these_bands_eV": 4.01}, "ground_state": {"method": "r²SCAN", "program": "dft", "energy_above_hull_meV_per_atom": 0, "magnetic_order": "none"}, "notes_on_the_results": {"notes": ["The bands have a gap of 4.01 eV, against a gap of 4.07 eV without spin–orbit coupling.", "Within 0.3 eV of their bottom, the conduction bands have minima at Γ (one valley), at the zone-boundary point k = (0, 0, 1) (one valley, 0.27 eV higher) and at Γ (one valley, 0.28 eV higher). Here k is in the reciprocal axes of the conventional cell. Valleys with a barrier of under 15 meV between them count as one.", "The highest power factor is sought among the dopings of 10¹⁷ to 10²¹ per cm³ that give the coefficient the carriers' own sign, and leave the Fermi level within 0.5 eV of the gap. At 900 K it is still rising at one of those limits."]}, "run_times": {"this_property": ["r²SCAN+SOC single point with band energies, 2 runs (12 atoms, 75 k-points): 20 s (bands at 39 k-points) and 20 s (bands at 31 k-points) on 4 vCPUs (Intel Xeon 6975P-C).", "BoltzTraP2, band interpolation and Boltzmann transport (12 atoms, 13 bands, 46 irreducible k-points): 5 s on 4 vCPUs (Intel Xeon).", "BoltzTraP2, band interpolation and search for valleys (12 atoms, 13 bands, 46 irreducible k-points): 2 s on 4 vCPUs (Intel Xeon).", "Together these used 3.1 vCPU-minutes."]}}